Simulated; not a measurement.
{"formula": "Ti4C3O", "space_group": "R-3m", "property": "relaxed structure and formation energy", "method": {"name": "r²SCAN", "program": "dft", "known_error": "On alloys and other crystals with few anions or none in our tests, it missed measured formation enthalpies by 0.05 eV per atom and volumes by 1.5% on average. Its competing phases and elements may have used any of our builds. Put on one zero, their energies agreed within 0.13 meV per atom in nine of ten, but about one magnetic run in fifty ended in another state."}, "notes": ["A learned potential took the relaxation's first steps, and DFT finished it. No distortion of lower symmetry was looked for, except any that an order of spins or orbitals brings, so the crystal may be unstable against one.", "The hull is built from a list of measured and predicted phases of these elements, in the same method. Most of those were relaxed by a learned potential and then loosely by DFT, which in a few left the potential's cell as it was.", "In our tests the cohesive energies of 22 transition metals missed by 0.4 eV per atom on average, and a compound carries its elements' errors in proportion.", "The states at the Fermi level are averaged over about 0.1 eV.", "A label such as Ti1 counts that element's sites, in the structure's order.", "The formation energy is relative to ω-Ti (lower in r²SCAN than its usual form), graphite and O₂ molecules."], "structure": {"cell": {"a": 3.063, "c": 29.871}, "sites": [["Ti", "6c", 0, 0, 0.1204], ["Ti", "6c", 0, 0, 0.3734], ["C", "3a", 0, 0, 0], ["C", "6c", 0, 0, 0.2485], ["O", "3b", 0, 0, 0.5]], "relaxed_in": "r²SCAN", "before_relaxation": {"source": "a calculated one, made by putting other elements into a structure from the Materials Project or the Crystallography Open Database and relaxing it with the learned potential PET-OMat", "space_group": "R-3m", "cell": {"a": 3.062, "c": 30.126}, "sites": [["Ti", "6c", 0, 0, 0.1206], ["Ti", "6c", 0, 0, 0.3737], ["C", "3a", 0, 0, 0], ["C", "6c", 0, 0, 0.249], ["O", "3b", 0, 0, 0.5]]}}, "values": {"formation_energy_eV_per_atom": -1.471, "energy_above_hull_meV_per_atom": 31, "cohesive_energy_eV_per_atom": 7.02, "band_gap_eV": 0.0, "states_at_fermi_level_per_eV_per_atom": 0.35, "unenhanced_sommerfeld_coefficient_mJ_per_K2_per_mol_of_atoms": 0.84, "density_g_per_cm3": 5.0, "volume_Å3_per_atom": 10.11, "magnetic_order": "none", "dimensions_of_bonding": 3, "is_polar": false, "nearest_neighbours_Å": {"Ti–C": 2.06, "Ti–O": 2.25}, "neighbours": {"Ti1": "3 C at 2.06 Å and 3 O at 2.25 Å [TiC₃O₃ octahedron, angles 86 to 96°]", "Ti2": "6 C (3 at 2.14 and 3 at 2.22 Å) [TiC₆ octahedron]", "C1": "6 Ti at 2.14 Å", "C2": "6 Ti (3 at 2.06 and 3 at 2.22 Å)", "O": "6 Ti at 2.25 Å"}, "shortest_distances_of_other_pairs_Å": {"Ti–Ti": 2.98}, "lowest_mixture_of_other_formulas": [{"formula": "Ti6C5O", "space_group": "C2/m", "share_of_atoms": 0.5, "formation_energy_eV_per_atom": -1.343, "structure_is_by_analogy": true}, {"formula": "Ti3C2O", "space_group": "C2/m", "share_of_atoms": 0.5, "formation_energy_eV_per_atom": -1.662, "structure_is_by_analogy": true}], "energy_above_that_mixture_meV_per_atom": 31}, "notes_on_the_results": {"notes": ["Through its 3 C and 3 O, Ti1 shares edges with 12 Ti, and corners with 6 Ti (Ti–C/O–Ti 174 to 180°). Through its 6 C, Ti2 shares edges with 12 Ti, and corners with 6 Ti (Ti–C–Ti 174 to 180°).", "Another structure of this formula, one from Alexandria in space group Cmmm, lies 25 meV per atom below the crystal. That structure has a formation energy of −1.496 eV per atom and 10.0 Å³ per atom, and is listed with 8 atoms in its primitive cell. On its own mesh of k-points, that structure's gap is zero in r²SCAN.", "No lower state came from starting with parallel spins."]}, "run_times": {"relaxation_and_ground_state": ["The learned potential PET-MAD, first guess at the structure, which DFT may not use (8 atoms): 15 s on 4 vCPUs (AMD EPYC).", "r²SCAN single point, 5 runs (8 atoms): from 7 s (432 k-points, light settings) to 9 s (432 k-points, spin-polarised, light settings) on 4 vCPUs (AMD EPYC), summing to 42 s.", "r²SCAN relaxation (8 atoms, 432 k-points, 7 steps): 16 s on 4 vCPUs (AMD EPYC).", "r²SCAN single point with band energies (8 atoms, 675 k-points, bands at 276 k-points): 19 s on 4 vCPUs (AMD EPYC).", "Together these used 6.1 vCPU-minutes."]}}